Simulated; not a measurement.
{"subject": "Diffusion of one W adatom on Cu(110)", "series": ["Adatoms on Cu(110), in which the adatom changes", "W adatoms on metals' fcc (110) faces, in which the substrate's metal changes"], "substrate": "The cell has Cu₈₄ and one adatom, in 10.07 × 10.68 Å at 90°, and is 23.1 Å high. It was cut from the fcc crystal (a = 3.561 Å in r²SCAN+rVV10), with close-packed rows along x, and its lowest 36 atoms are held. The clean slab was relaxed in each semilocal method, also from one random shake, which found nothing lower by over 0.02 eV. No other reconstruction was tried, whatever the real face does.", "method": {"r²SCAN+rVV10": "Plane-wave PAW in the DFT code, with a cutoff of 450 eV (the middle of a smooth one), 3 × 3 k-points centred on Γ, Gaussian smearing of 0.15 eV extrapolated to zero, and a dipole correction. Spin is collinear, with a free moment. Each site and saddle is converged to 0.03 eV/Å on DFT's own forces, and each saddle's DFT curvature along its path is negative or nearly zero, unless a doubt says otherwise. Forces had an SCF tolerance of 1e-6 eV an atom, which is looser than the default. Each energy had the default, and the program's search for lower electronic states.", "PBEsol": "Converged in the same way at its own lattice constant (+0.1%), with a cutoff of 420 eV. Its points began at r²SCAN+rVV10's, and it had no search of its own for other sites or paths.", "RPBE": "Converged in the same way at its own lattice constant (+3.2%), with a cutoff of 420 eV. Its points began at r²SCAN+rVV10's, and it had no search of its own for other sites or paths.", "search": "The learned potential PET-MAD-S v1.6.0 and then PET-OMat-S v1.0.0, corrected to this case's 22 r²SCAN+rVV10 points, proposed the structures. From 7 unlike places it found 1 site and traced 4 paths between sites, and 5 exchanges with one surface atom, of which DFT followed the lowest if it came within about 0.6 eV of the hops. Every energy here is DFT's, but which sites a saddle joins, and the stability of each point in other directions, rest on that corrected potential.", "left_out": "The energies have no zero-point or thermal part, and no spin–orbit coupling. The cell is neutral, and the surface has no defects but those named."}, "known_errors": ["Against 87 measured barriers on flat faces, mostly of metals, r²SCAN+rVV10's median error is 26% (0.08 eV), more often too high than too low, which misses our mark of 20%. Between cases that share an adatom or a substrate and differ by over 0.1 eV, it has the right order in 169 of 186 pairs, with a mean error of 47% of the mean difference. The measurements have errors too, and those of different laboratories sometimes differ severalfold. On the 67 that all three have, the median errors are 25% in r²SCAN+rVV10, 26% in PBEsol and 19% in RPBE.", "Against 26 measured adsorption energies of metal atoms, nearly all on metals, r²SCAN+rVV10's median error is 26% (0.53 eV; always guessing the measured median gives 15%), and it binds too strongly in 21. That misses our mark of 10%.", "A harder search from other starts, begun on another potential, was made for 24 random cases of this sort. It changed none of 31 barriers by over 0.03 eV, and 2 more had a value in only one of the searches. Rearranged structures are only met by chance, and it met one over 0.1 eV below the usual search's lowest in 1 of those cases. In one its lowest site was 1.6 eV (20%) higher.", "In 15 random cases on flat metals, two more layers with a finer k-mesh and more vacuum changed barriers by a mean of 0.01 eV (2% of their mean size) and at most 0.03 eV, and adsorption energies by a mean of 0.04 eV (1% or less of their mean size) and at most 0.14 eV. In 1 case the larger cell gave no barrier. In one more the two cells' lowest sites were unlike structures, 2.8 eV apart.", "In 11 random cases on flat metals, a wider cell changed barriers by a mean of 0.01 eV (3% of their mean size) and at most 0.07 eV, and adsorption energies by a mean of 0.04 eV (1% of their mean size) and at most 0.11 eV. In one more the two cells' lowest sites were unlike structures, 1.1 eV apart."], "meanings": "An adsorption energy is from the clean slab and the free atom, and is negative where the atom binds. A barrier for hopping is the highest saddle on the lowest route that was found from the adatom's lowest site to a copy of it, less that site's energy. A structure counts as rearranged, and not as a site, if an atom of the slab has left its place, or if the adatom lies over 2 Å below where it would touch the slab from above (by covalent radii). In an exchange the adatom takes a surface atom's place, and that atom becomes the adatom. Its barrier also counts from the lowest site.", "doubts": ["Some of these results are doubtful; see the notes after them."], "energies_eV": {"barrier for hopping, in any other direction": {"r²SCAN+rVV10": 1.729, "PBEsol": 2.198, "RPBE": 1.617}, "barrier for exchange with a surface atom": {"r²SCAN+rVV10": 0.103, "PBEsol": 0.106, "RPBE": 0.065}, "adsorption energy": {"r²SCAN+rVV10": -4.053, "PBEsol": -4.842, "RPBE": -3.504}, "adsorption energy in the rearranged structure": {"r²SCAN+rVV10": -4.914}}, "not_found": ["The barrier for hopping in the easiest direction isn't given in r²SCAN+rVV10, PBEsol and RPBE, as r²SCAN+rVV10's lowest route runs below the site from which it starts, by a DFT point on its path, so the atom may be trapped on the way. That route's top lies 0.10, 0.11 and 0.07 eV above the site."], "agreement_between_methods": ["The adsorption energy spans 1.338 eV among these 3 methods, or 32% of their mean size.", "They agree on the sign of each energy that more than one of them gives."], "rates_per_second": {"about": "At 25, 100, 250 and 400 °C, for crossing one copy of that saddle from the site that its barrier counts from, by transition-state theory with no tunnelling or recrossing. Every method takes r²SCAN+rVV10's prefactors, which treat the adatom alone, on a held slab, as a quantum harmonic oscillator. The prefactors haven't been checked against measurements, and an error of 0.1 eV in a barrier changes a rate 49-fold at 25 °C and 5.6-fold at 400 °C.", "hopping, in any other direction": {"prefactor": "3.3e12, 3.3e12, 3.3e12, 3.3e12 (from vibrations of 1.8, 3.2 and 3.3 THz at the site, and 1.9 and 3.1 THz across the saddle)", "r²SCAN+rVV10": "2.0e-17, 1.5e-11, 7.2e-5, 3.7e-1", "PBEsol": "2.3e-25, 6.7e-18, 2.2e-9, 1.1e-4", "RPBE": "1.5e-15, 4.7e-10, 8.6e-4, 2.6e0", "fastest_over_slowest": "6.6e9, 7.0e7, 4.0e5, 2.2e4"}, "exchange with a surface atom": {"prefactor": "3.3e12, 3.3e12, 3.3e12, 3.3e12 (assumed to be that for hopping in any other direction, so these rates may be tenfold off or more)", "note": "The barrier is under 3 kT from 25 °C in RPBE, and from 250 °C in r²SCAN+rVV10 and PBEsol. The motion is then no longer by separate hops, and the rate is only a scale.", "r²SCAN+rVV10": "6.0e10, 1.3e11, 3.3e11, 5.5e11", "PBEsol": "5.3e10, 1.2e11, 3.1e11, 5.2e11", "RPBE": "2.6e11, 4.3e11, 7.7e11, 1.1e12", "fastest_over_slowest": "4.9, 3.6, 2.5, 2"}}, "routes_in_r²SCAN+rVV10": {"barrier for hopping, in any other direction": "The route runs across the close-packed rows. On the corrected potential the route has 1 move, of 3.6 Å, and advances by (0.0, 3.6) Å.", "barrier for exchange with a surface atom": "On the corrected potential the Cu atom that is pushed out ends 4.6 Å from where the adatom was, across the close-packed rows."}, "sites_and_saddles_in_r²SCAN+rVV10": {"lowest site": {"place": "0.2 Å from a hollow of the trough", "nearest_neighbours_A": "1 Cu at 2.48, 2 Cu at 2.49, 2 Cu at 2.57", "height_over_the_clean_slab's_outermost_atom_A": 1.21, "most_displaced_atom_of_the_slab": "Cu, by 0.14 Å", "adatom's_Bader_charge_e": 0.3, "adatom's_Hirshfeld_moment_muB": 2.78, "cell's_moment_muB": 3.01, "change_in_the_work_function_eV": -0.18, "atoms_around_the_adatom_A": "W 0.00 0.00 0.00; Cu -0.20 0.00 -2.47; Cu 1.08 1.91 -1.18; Cu 1.08 -1.91 -1.18; Cu -1.43 1.80 -1.16; Cu -1.43 -1.80 -1.16; Cu 2.29 0.00 -2.23; Cu -2.71 0.00 -2.31; Cu 3.58 1.82 -1.18; Cu 3.58 -1.82 -1.18"}, "saddle of the hop in the easiest direction, whose barrier isn't given": {"energy_over_the_lowest_site_eV": 0.103, "nearest_neighbours_A": "1 Cu at 2.43, 1 Cu at 2.44, 1 Cu at 2.46, 1 Cu at 2.63, 1 Cu at 2.66, 1 Cu at 2.81", "height_over_the_clean_slab's_outermost_atom_A": 1.03, "most_displaced_atom_of_the_slab": "Cu, by 0.71 Å", "adatom's_Bader_charge_e": 0.31, "adatom's_Hirshfeld_moment_muB": 2.5, "cell's_moment_muB": 2.71, "change_in_the_work_function_eV": -0.09, "adatom's_rough_share_of_the_motion_along_the_path": 0.31, "atoms_around_the_adatom_A": "W 0.00 0.00 0.00; Cu 0.55 2.26 -0.72; Cu 0.56 -2.14 -1.02; Cu -0.77 -0.18 -2.33; Cu -1.88 1.56 -0.97; Cu 1.71 -0.14 -2.04; Cu -1.91 -1.84 -0.94; Cu 2.96 1.66 -0.96; Cu 3.02 -1.96 -0.99; Cu 0.51 1.65 -3.41; Cu -3.27 -0.15 -2.15; Cu 0.52 -1.97 -3.48; Cu -0.79 3.45 -2.24"}, "saddle of the hop in another direction": {"energy_over_the_lowest_site_eV": 1.729, "place": "a short bridge, on a row", "nearest_neighbours_A": "2 Cu at 2.45", "height_over_the_clean_slab's_outermost_atom_A": 2.05, "most_displaced_atom_of_the_slab": "Cu, by 0.06 Å", "adatom's_Bader_charge_e": 0.21, "adatom's_Hirshfeld_moment_muB": 4.29, "cell's_moment_muB": 4.75, "change_in_the_work_function_eV": -0.34, "adatom's_rough_share_of_the_motion_along_the_path": 0.98, "atoms_around_the_adatom_A": "W 0.00 0.00 0.00; Cu 1.32 0.00 -2.07; Cu -1.32 0.00 -2.07; Cu 0.00 -1.77 -3.18; Cu 0.00 1.78 -3.18; Cu 1.26 -3.55 -2.04; Cu -1.26 -3.55 -2.04; Cu -1.26 3.56 -2.04; Cu 1.26 3.56 -2.04; Cu -3.78 0.00 -2.04; Cu 3.78 0.00 -2.04"}, "end of the exchange": {"nearest_neighbours_A": "2 Cu at 2.53, 4 Cu at 2.55, 2 Cu at 2.57", "height_over_the_clean_slab's_outermost_atom_A": 0.11, "most_displaced_atom_of_the_slab": "Cu, by 2.59 Å, with its neighbours 1 Cu at 2.39, 1 Cu at 2.42, 1 Cu at 2.43, 1 Cu at 2.52, 1 W at 2.53 Å", "place": "in the place of the atom that it pushed out", "adatom's_Bader_charge_e": 0.48, "adatom's_Hirshfeld_moment_muB": 1.74, "cell's_moment_muB": 2.28, "change_in_the_work_function_eV": -0.01, "atoms_around_the_adatom_A": "W 0.00 0.00 0.00; Cu 1.28 -1.78 -1.26; Cu -1.47 -1.77 1.06; Cu 1.27 1.82 -1.25; Cu -1.27 1.82 -1.25; Cu 2.55 0.02 -0.10; Cu -0.01 0.02 -2.55; Cu -1.28 -1.79 -1.33; Cu -2.57 0.09 -0.05; Cu -0.03 -3.52 -0.05; Cu 0.00 3.56 -0.10; Cu 2.52 0.02 -2.55; Cu -2.54 0.03 -2.54"}}, "clean_surface": {"work_function_eV": {"r²SCAN+rVV10": 4.44, "PBEsol": 4.48, "RPBE": 4.18}, "top_layer's_d_band_centre_from_the_Fermi_level_eV": {"r²SCAN+rVV10": {"Cu": -2.43}}}, "free_atom": {"moment_muB": {"r²SCAN+rVV10": 6.0, "PBEsol": 6.0, "RPBE": 6.0}, "note": "Each is that method's lowest state, while the real atom has 4 unpaired electrons (by ASE's table)."}, "notes_on_the_results": {"doubts": ["The search met a structure in which the atom has gone beneath the surface, or displaced or reacted with its atoms, and which is 0.86 eV lower in r²SCAN+rVV10. So any barriers are those of a metastable adatom. In r²SCAN+rVV10 that structure is the exchange's end.", "The methods give the adatom unlike spins at its lowest site, with 2.8 μB in r²SCAN+rVV10, 1.1 μB in PBEsol and 2.4 μB in RPBE."]}, "run_times": ["r²SCAN+rVV10 relaxation of a bulk metal in the DFT code (1 atoms): 8 s on 8 vCPUs (AMD EPYC).", "r²SCAN+rVV10 relaxation of a clean slab (84 atoms): 425 s on 16 vCPUs (AMD EPYC).", "search for sites and paths on the learned potential PET-MAD-S v1.6.0 (85 atoms): 469 s on 8 vCPUs (AMD EPYC).", "r²SCAN+rVV10 single points that steer the search in the DFT code, 5 runs (85 atoms): 161 to 685 s each on 16 vCPUs (AMD EPYC 9755, Intel Xeon, Intel Xeon 6975P-C).", "search for sites and paths on the learned potential PET-OMat-S v1.0.0, corrected to the DFT points so far, 4 runs (85 atoms): 225 to 422 s each on 8 vCPUs (AMD EPYC).", "r²SCAN+rVV10 points that settle a minimum, and its search for lower states, in the DFT code, 2 runs (85 atoms): 745 to 835 s each on 16 vCPUs (Intel Xeon 6975P-C).", "r²SCAN+rVV10 points that settle a saddle, and its search for lower states, in the DFT code, 3 runs (85 atoms): 808 to 1,508 s each on 16 vCPUs (AMD EPYC, Intel Xeon).", "r²SCAN+rVV10 single point of a clean slab, with the search for lower states, in the DFT code (84 atoms): 434 s on 16 vCPUs (AMD EPYC).", "r²SCAN+rVV10 states of a free atom in the DFT code (1 atoms): 31 s on 8 vCPUs (AMD EPYC).", "r²SCAN+rVV10 single points for the adatom's vibrations in the DFT code, 2 runs (85 atoms): 851 to 1,162 s each on 16 vCPUs (AMD EPYC, Intel Xeon 6975P-C).", "PBEsol relaxation of a bulk metal in the DFT code (1 atoms): 7 s on 8 vCPUs (AMD EPYC).", "PBEsol relaxation of a clean slab, 2 runs (84 atoms): 30 to 245 s each on 16 vCPUs (AMD EPYC).", "PBEsol single point of a clean slab, with the search for lower states, in the DFT code (84 atoms): 241 s on 16 vCPUs (AMD EPYC).", "PBEsol states of a free atom in the DFT code (1 atoms): 13 s on 8 vCPUs (AMD EPYC).", "PBEsol points that settle a minimum, and its search for lower states, in the DFT code (85 atoms): 826 s on 16 vCPUs (Intel Xeon).", "PBEsol points that settle a saddle, and its search for lower states, in the DFT code, 3 runs (85 atoms): 517 to 3,576 s each on 16 vCPUs (AMD EPYC, Intel Xeon, Intel Xeon 6975P-C).", "RPBE relaxation of a bulk metal in the DFT code (1 atoms): 6 s on 8 vCPUs (AMD EPYC).", "RPBE relaxation of a clean slab, 2 runs (84 atoms): 29 to 254 s each on 16 vCPUs (AMD EPYC).", "RPBE single point of a clean slab, with the search for lower states, in the DFT code (84 atoms): 245 s on 16 vCPUs (AMD EPYC).", "RPBE states of a free atom in the DFT code (1 atoms): 13 s on 8 vCPUs (AMD EPYC).", "RPBE points that settle a minimum, and its search for lower states, in the DFT code (85 atoms): 696 s on 16 vCPUs (Intel Xeon).", "RPBE points that settle a saddle, and its search for lower states, in the DFT code, 3 runs (85 atoms): 489 to 621 s each on 16 vCPUs (AMD EPYC, Intel Xeon)."]}